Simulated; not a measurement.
{"formula": "Y4InGaO", "space_group": "Cmcm", "property": "optical response and colour of a metal", "method": {"name": "r²SCAN", "program": "dft", "known_error": "In our tests on 21 metals, its reflectance near 633 nm missed the measured one by 4 percentage points in the median, but by 19 to 28 in copper, TiN and AuAl₂, and in an earlier test by 38 in VN."}, "notes": ["The spectrum is that of independent particles, without local fields or spin–orbit coupling. The free electrons' damping isn't calculated, but taken as 0.1 eV. The transitions between bands are smeared by 0.1 eV, and their lifetimes, which would smooth peaks and dips, are left out.", "A reflectance is a flat surface's at normal incidence, and the colour is that of its mirror reflection in daylight. They and ε are means over polarisations. The film is free-standing and has that mean ε, and the sunlight is AM1.5G. The sphere is far smaller than the wavelength, and a value for a range is a mean over photon energy."], "caution": "Some of these results are doubtful; see the notes after them.", "structure": {"cell": {"a": 6.462, "b": 16.218, "c": 6.475}, "sites": [["Y", "4c", 0, 0.0682, 0.25], ["Y", "4c", 0, 0.4162, 0.25], ["Y", "8d", 0.25, 0.25, 0], ["In", "4c", 0, 0.6095, 0.25], ["Ga", "4c", 0, 0.8825, 0.25], ["O", "4c", 0, 0.2619, 0.25]], "relaxed_in": "r²SCAN", "starting_structure": "a calculated one from the Alexandria database"}, "values": {"unscreened_plasma_energy_of_free_electrons_eV": null, "polarisation_of_plasmon_and_onset": "none, as they are those of the mean ε", "lowest_plasmon_eV": null, "interband_onset_eV": null, "reflectance_percent": {"450 nm": 43, "550 nm": 46, "633 nm": 51, "650 nm": 51}, "permittivity_at_633_nm": {"ε1": -1.8, "ε2": 15}, "interband_ε2": {"0.5 eV": 27, "0.75 eV": 28, "1 eV": 36, "1.25 eV": 33, "1.5 eV": 26, "2 eV": 14, "3 eV": 7.9, "5 eV": 6.4}, "plasmonic_quality_−ε1/ε2_at_633_nm": 0.12, "colour_CIELAB": {"L*": 74, "a*": 4, "b*": 5, "C*": 6}, "sunlight_absorbed_by_an_opaque_piece_percent": 48, "daylight_through_a_10_nm_film_percent": 37, "width_of_hyperbolic_range_eV": 0.0, "absorption_of_a_small_sphere_in_water_um2_per_um3": {"400 to 700 nm": 23, "700 to 1350 nm": 5.4}, "mean_interband_ε2_from_800_to_2500_nm": 31}, "ground_state": {"method": "r²SCAN", "program": "dft", "energy_above_hull_meV_per_atom": 77, "magnetic_order": "none"}, "notes_on_the_results": {"notes": ["In this method it is a semimetal, whose few free carriers depend on how the Fermi level is smeared. Their plasma energy comes out about 1.3 eV (1.2 along a, 1.6 along b and 1.2 along c), which is too rough to count as a value, and the plasmon gets none either.", "Up to 8 eV, the mean ε₂ of the transitions between bands has a local peak of 36 at 1.0 eV. It is already over 1 at 0.3 eV, the lowest energy that is looked at, so no onset is given.", "At 633 nm, depending on the polarisation, it reflects 48% along a, 57% along b and 49% along c, a contrast of 9 points.", "The absorption of a small sphere of it in water has no strong, clear peak between 0.5 and 5 eV, but rises to 67 μm² per μm³ by 5 eV. The sphere's plasmon needs ε₁ near −3.5 and a small ε₂.", "From 4.22 eV to 5.82 eV, ε₁ is negative for one polarisation and positive for another, and that is the widest of several such stretches. But to count as hyperbolic it has to be larger in size than ε₂ in both, and no such range is 0.05 eV wide. Within that stretch it comes nearest at 4.92 eV, where ε is −1.2 + 6.2i along a, 3.4 + 7.4i along b and −1.4 + 6.3i along c.", "The remaining notes are on the crystal's structure and ground state.", "The ground state's bands, in r²SCAN, touch or overlap only slightly, and that functional can close a real gap."]}, "run_times": {"this_property": ["r²SCAN single point with independent-particle optics (14 atoms, 200 k-points, 100-point k-mesh for the optics, 212 bands, k·p interpolation between the k-points): 4.3 min on 4 vCPUs (Intel Xeon)."]}}